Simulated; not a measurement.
{"step": "Hf(MeCp)2* → Hf(MeCp)* + (MeCp)*", "abbreviations": {"MeCp": "methylcyclopentadienyl, C6H7"}, "face": "HfN(100)", "about": "Part of a network of reactions for the thermal atomic layer deposition of HfN on itself. The slab was cut from the crystal at rev-vdW-DF2's lattice (a = 4.529 Å), and is 6.9 Å thick, with its lowest 50% of atoms held and Hf and N outermost. In rev-vdW-DF2 it had the lowest surface energy of 6 endings with the film's own formula, of 6 low-index faces that aren't polar, each in its smallest cell. In rev-vdW-DF2's tests of this slab with Cl, CO and an adatom, a finer k-mesh than the energies' moved an energy of adsorption by up to 0.02 eV (1.1%), a wider cell (where the site was the same) by 0.01 eV (0.6%), and more held layers by 0.07 eV (3.0%), where the percentages are of those energies' mean size. Its low work function can bring the program's warning of density in the vacuum, but 7.5 Å more vacuum moved the energies of NH₃, NH₂ and Br by at most 0.001 eV (0.1% of their binding). Vibrations are taken on a rigid slab, so by the reduced mass the stretch of a bond to one of its N, other than H's, can be a quarter or more too low.", "method": "Plane-wave PAW DFT in our DFT code. rev-vdW-DF2 made the structures and vibrations, from starts that learned potentials proposed, and r²SCAN+rVV10, optB88-vdW and RPBE are single points on those structures. optB88-vdW is close kin to rev-vdW-DF2, so their agreement shows little, and RPBE has no dispersion, so it binds large fragments too weakly. A star marks what is adsorbed. Each fragment is alone in its cell on a clean face, where a film that grows is crowded and rough. Energies are electronic, with no zero-point energy unless they say so. The slab is Hf60N60, with its lowest 60 atoms held, in a cell of 1.54 nm² by 25 Å, with a dipole correction. Its k-mesh is 2×2 shifted for structures and 3×3 shifted for energies, which are extrapolated from a Gaussian smearing of 0.2 eV. Each energy had a search for lower electronic states. rev-vdW-DF2's also tested for a magnet, and the other methods have spin only where it found one. Wavenumbers are with the slab held still, so by the reduced mass the stretch of a bond to one of its atoms is too low, by up to about half where that atom is much the lighter. Reactants and products are each at their lowest found, and apart, from runs that aren't among those timed here. Atoms count as bonded within 1.22 times the sum of their covalent radii plus 0.1 Å, and hollows of different stacking aren't told apart.", "search": "The learned potential PET-MAD began 64 scans, and refined the lowest, which it also tried at 24 other places. Another learned potential climbed from 32 copies of the lowest tops. DFT tried 3 of the lowest paths, and a lower one may exist. Moves between sites and conformers are taken to be faster than the step. One calculator jumped between all these structures, which is the likely cause of any warning on its trajectory's energy.", "known_errors": ["Against 15 barriers of small molecules on Ru, Rh, Ir and NiAl, derived from measurements (three are those of functionals that match molecular beams, one of them RPBE), the mean absolute error was 0.41 eV (46% of the mean size) in rev-vdW-DF2, 0.50 (55%) in r²SCAN+rVV10, 0.35 (39%) in optB88-vdW and 0.16 (18%) in RPBE. On average rev-vdW-DF2 put the 7 from the gas 0.56 eV (77%) too low, the 5 splittings on the surface 0.29 eV (31%) too low and the 3 recombinations 0.28 eV (22%) too high. In rev-vdW-DF2, 29 differences between them of over 0.2 eV (0.87 on average) were 58% off, and 86% had the right sign. So rev-vdW-DF2 missed our pass mark (0.2 eV and 25%, with differences under 50% off and 85% right in sign). RPBE met it. Trends between faces are barely tested. No measured case had a halogen, a precursor or a large ligand, or was on Mo or a silicide.", "In all 26 whole reactions that were checked against tabulated enthalpies (of metal halides, carbonyls and RuO₄), all four methods put the way from the gaseous precursor to the film too far uphill, by a mean 1.6 to 1.9 eV a molecule (47% to 57% of the mean size). Their spread doesn't show this error, and how it's shared among the steps is unknown.", "A random 162 steps were searched again on PET-MAD alone, about three times as hard and from another seed. In rev-vdW-DF2 its top was over 0.1 eV lower (about 14% of a typical barrier) in 24, and that much higher in 11. Only 10 of the lower ones were converged saddles that lead to the products, and those were at most 0.5 eV lower.", "As a test of the program alone, VASP made r²SCAN+rVV10 single points on the same structures for 1099 steps of smaller fragments without spin. Its barriers differed from our DFT code's by a mean 0.004 eV (0.6% of their mean size), and by at most 0.03."], "outcome": "On the lowest proposed path DFT couldn't converge this step's saddle, so the barrier is only an estimate, which may be too high or too low. The top is no stationary point: DFT relaxed it with its reacting coordinates held where PET-MAD's path was highest, and with springs on any other bond within the adsorbate that was about to part. ", "reaction_energy_eV": {"rev-vdW-DF2": 0.27, "r²SCAN+rVV10": 0.11, "optB88-vdW": 0.13, "RPBE": -0.1, "range": "0.37 eV, 243% of their mean size (0.16 eV without RPBE)", "signs": "differ, but only by RPBE's"}, "in_rev-vdW-DF2": {"apart": {"Hf(MeCp)2*": "Hf to 4 Hf and 1 N; C to 1 Hf (×2); H to 1 Hf (×2)", "Hf(MeCp)*": "Hf to 4 Hf and 1 N", "(MeCp)*": "C to 1 Hf (×2)"}, "at_the_top": {"bonds_to_the_slab_Å": {"Hf1–N(s)": [2.13], "Hf1–Hf(s)": [3.0, 3.1, 3.13, 3.21], "C9–Hf(s)": [2.74], "C19–Hf(s)": [2.83], "C20–Hf(s)": [2.6]}, "own_bonds_Å": {"Hf1–C6": 2.56, "C2–C6": 1.5, "Hf1–C7": 2.47, "C6–C7": 1.42, "Hf1–C9": 2.39, "C7–C9": 1.44, "Hf1–C11": 2.45, "C9–C11": 1.45, "Hf1–C13": 2.54, "C6–C13": 1.42, "C11–C13": 1.42, "C15–C19": 1.5, "C19–C20": 1.45, "C20–C22": 1.43, "C22–C24": 1.4, "C19–C26": 1.42, "C24–C26": 1.42}, "bader_charge_e": -0.57, "bader_charges_e": {"Hf1": 0.93, "C2": 0.04, "C6": -0.11, "C7": -0.17, "C9": -0.32, "C11": -0.17, "C13": -0.16, "C15": 0.01, "C19": -0.12, "C20": -0.25, "C22": -0.09, "C24": -0.08, "C26": -0.15}, "work_function_eV": {"clean": 2.87, "with_it": 3.12}, "d_band_centre_of_the_bonded_atoms_when_clean_eV": 1.44, "moment_of_the_cell_μB": 0.94, "largest_move_of_a_slab_atom_Å": 0.14, "wavenumbers_cm-1": "36 51 58 67 69 76 81 87 112 126 149 158 173 208 229 243 279 289 325 325 345 568 573 588 597 623 632 649 676 707 732 767 786 806 818 840 853 900 913 942 954 976 994 998 1010 1012 1024 1035 1048 1196 1201 1211 1214 1313 1315 1328 1338 1363 1365 1370 1382 1422 1434 1444 1445 1457 1471 2824 2921 2930 2943 2960 2984 3018 3043 3050 3088 3103 3110 3121 3140"}}, "notes": ["Whatever has over nine atoms other than H is in a wider cell than the rest. Each energy is taken against its own cell's clean slab."], "run_times": ["a search for a fragment's poses with the learned potential PET-MAD (147 atoms): 1,608 s on 16 vCPUs (Intel Xeon).", "a search for a step's saddles with the learned potential PET-MAD (147 atoms): 6,931 s on 16 vCPUs (AMD EPYC).", "rev-vdW-DF2 search for a saddle and its ends in our DFT code, with the learned potential PET-MAD choosing the steps (147 atoms): 31,093 s on 16 vCPUs (Intel Xeon).", "rev-vdW-DF2 relaxation of a slab in our DFT code (120 atoms): 125 s on 16 vCPUs (AMD EPYC).", "a run of our DFT code that needed more memory (120 atoms): 1,107 s on 16 vCPUs (Intel Xeon).", "rev-vdW-DF2 single point on a slab in our DFT code, with a search for lower electronic states, 2 runs (120 to 147 atoms): 901 to 928 s each on 32 vCPUs (AMD EPYC).", "r²SCAN+rVV10 single point on a slab in our DFT code, with a search for lower electronic states (120 atoms): 899 s on 16 vCPUs (Intel Xeon).", "optB88-vdW single point on a slab in our DFT code, with a search for lower electronic states (120 atoms): 219 s on 16 vCPUs (AMD EPYC).", "RPBE single point on a slab in our DFT code, with a search for lower electronic states (120 atoms): 162 s on 16 vCPUs (AMD EPYC).", "rev-vdW-DF2 single point on a slab in our DFT code, with a search for lower electronic states (120 atoms): 70 s on 16 vCPUs (AMD EPYC).", "searches for saddles and their ends with a learned potential, and not DFT (147 atoms): 36 s on one shared H100.", "r²SCAN+rVV10 single point on a slab in our DFT code, with a search for lower electronic states (147 atoms): 1,925 s on 32 vCPUs (AMD EPYC).", "optB88-vdW single point on a slab in our DFT code, with a search for lower electronic states (147 atoms): 725 s on 32 vCPUs (AMD EPYC).", "RPBE single point on a slab in our DFT code, with a search for lower electronic states (147 atoms): 589 s on 32 vCPUs (AMD EPYC).", "rev-vdW-DF2 force constants of an adsorbate by finite differences in our DFT code, 5 runs (147 atoms): 2,309 to 6,070 s each on 16 vCPUs (AMD EPYC, Intel Xeon)."]}